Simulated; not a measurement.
{"formula": "Cs2PaUS6", "space_group": "Fm-3m", "property": "effective masses", "method": {"name": "r²SCAN+rVV10 without spin–orbit coupling or phonons, as the bare bands' conductivity masses, averaged over each edge's carriers at 300 K", "program": "The DFT code and BoltzTraP2 26.3.1", "known_error": "We have no test on magnets or on f bands, whose masses depend strongly on the functional."}, "notes": ["The distance to the next band is the least at one k-point, among the states within 0.1 eV of the edge.", "The masses are averaged over magnetic domains.", "Spin–orbit coupling splits a degenerate valence top, and in our tests on nine cubic crystals made the holes' density-of-states mass 1.8 times lighter.", "The moments are held in their order, which a real crystal may have lost at 300 K. Another order, even of nearly the same energy, can halve or double a heavy mass.", "In reality an actinide's 5f bands are much changed by spin–orbit coupling and by correlation, which are left out, so the figures for any edge that is made of them are only a rough guide.", "The remaining notes are on the crystal's structure and ground state.", "Few compounds of Pa have been made, so a missing competing phase is likelier than usual.", "A partly filled 5f shell has several states in r²SCAN, and a calculation can end in one that is up to 0.1 eV per atom above the lowest, with another gap and another ranking of the magnetic orders.", "The ground state's moments on uranium are the spins alone, without the orbital moments that spin–orbit coupling brings. The real moments on uranium, and their order, may be quite different, or they may vanish.", "r²SCAN puts the filled 5f levels of uranium too high and the empty ones too low, so the real gap may be much wider than r²SCAN's.", "With spin–orbit coupling a gap in r²SCAN+rVV10 is usually too narrow, so it needn't be nearer the real one than the gap without.", "r²SCAN+rVV10 can choose the wrong magnetic order, or give one to a crystal that really has none."], "values": {"electron_mass_mₑ": 2.8, "electron_density_of_states_mass_mₑ": 3.1, "effective_density_of_conduction_states_at_300_K_per_cm3": 1.4e+20, "distance_to_the_next_conduction_band_of_its_spin_eV": 0.01, "hole_mass_mₑ": 0.63, "hole_density_of_states_mass_mₑ": 3.1, "effective_density_of_valence_states_at_300_K_per_cm3": 1.4e+20, "distance_to_the_next_valence_band_of_its_spin_eV": 0.0}, "structure": {"cell": {"a": 10.488}, "sites": [["Cs", "8c", 0.25, 0.25, 0.25], ["Pa", "4a", 0, 0, 0], ["U", "4b", 0.5, 0.5, 0.5], ["S", "24e", 0.2509, 0, 0]], "relaxed_in": "r²SCAN+rVV10", "starting_structure": "a calculated one from the Alexandria database"}, "ground_state": {"method": "r²SCAN+rVV10", "program": "dft", "energy_above_hull_meV_per_atom": 0, "magnetic_order": "antiferromagnetic"}, "notes_on_the_results": {"notes": ["Three bands of one spin meet at the valence top, to within 5 meV.", "The magnetic cell is twice as large as the crystal's primitive cell. That folds the bands, so the next band can be the same one, brought from another wavevector."]}, "run_times": {"this_property": ["r²SCAN+rVV10 single point with band energies, 7 runs (20 atoms, 64 k-points, spin-polarised): from 37 s (bands at 1 k-point) to 2.8 min (bands at 320 k-points) on 16 vCPUs, summing to 12 min.", "BoltzTraP2, band interpolation and Boltzmann transport (20 atoms, 28 bands, 612 irreducible k-points): 14 s on 4 vCPUs (AMD EPYC).", "Together these used 3.3 vCPU-hours."]}}